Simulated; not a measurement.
{"formula": "TlBF4", "space_group": "Pnma", "property": "phonon spectrum", "method": {"name": "harmonic phonons by finite displacements in r²SCAN", "program": "The DFT code for the forces and phonopy 4.13 for the interpolation, with our own scripts for the force constants and sums", "known_error": "In our tests of r²SCAN on insulators without moments, the highest optical frequency at Γ, without any longitudinal shift, was typically 1.3% from the measured one (91 crystals) and the entropy at 298 K 1.2% (62), with nine in ten within about 6 and 4%, but one soft polar mode was 30% too low."}, "notes": ["The force constants are from frozen waves at 8 distinct wavevectors, on a superlattice that is at least 11 Å across.", "The LO–TO splitting is from Born charges and ε∞ found by perturbation theory with r²SCAN.", "The optical frequencies at Γ are without the shift of the longitudinal modes.", "The sums over the modes are given whether or not the crystal survives to each temperature, and leave out anharmonicity and thermal expansion.", "An instability between the calculated wavevectors could be missed, as could a weak one to a uniform strain.", "The Debye temperature is that of a Debye spectrum with the same mean frequency, and can lie far from the usual one, which rests on the sound waves.", "The dispersion's lines are in the reciprocal axes of the conventional cell, and run from Γ up to the wave that doubles the primitive cell. A point with * is interpolated, which is least sure for the lowest branches, and can make a real mode imaginary. At ζ = 0 the longitudinal modes have their shift for that direction.", "Wavevectors q are in the reciprocal axes of the conventional cell.", "The vibrations are calculated without spin–orbit coupling, which can shift them with such heavy atoms.", "The remaining notes are on the crystal's structure and ground state.", "Without spin–orbit coupling, the gap in r²SCAN of a halide of Tl or Pb is typically about 10% too narrow.", "With spin–orbit coupling a gap in r²SCAN is usually too narrow, so it needn't be nearer the real one than the gap without."], "values": {"has_imaginary_modes": false, "highest_frequency_cm-1": 1152, "optical_frequencies_at_gamma_cm-1": [27, 28, 29, 31, 34, 38, 41, 46, 46, 48, 48, 49, 57, 66, 68, 68, 70, 74, 76, 79, 83, 85, 86, 88, 89, 89, 92, 92, 93, 93, 97, 109, 124, 347, 348, 348, 349, 349, 352, 354, 359, 509, 509, 510, 513, 513, 514, 515, 515, 518, 519, 522, 524, 763, 763, 764, 764, 995, 997, 1006, 1014, 1024, 1030, 1031, 1057, 1075, 1076, 1096, 1145], "highest_longitudinal_frequency_at_gamma_cm-1": 1152, "frequencies_at_zone_boundary_cm-1": {"q = (0, 0, 1/2)": [16, 16, 23, 23, 32, 32, 36, 36, 41, 41, 49, 49, 52, 52, 64, 64, 68, 68, 69, 69, 80, 80, 82, 82, 88, 88, 90, 90, 92, 92, 97, 97, 98, 98, 118, 118, 345, 345, 348, 348, 352, 352, 354, 354, 510, 510, 511, 511, 514, 514, 514, 514, 520, 520, 524, 524, 763, 763, 764, 764, 1000, 1000, 1006, 1006, 1035, 1035, 1073, 1073, 1087, 1087, 1114, 1114], "q = (1/2, 0, 0)": [20, 20, 21, 21, 31, 31, 38, 38, 40, 40, 46, 46, 48, 48, 54, 54, 60, 60, 68, 68, 79, 79, 83, 83, 86, 86, 87, 87, 92, 92, 95, 95, 100, 100, 131, 131, 347, 347, 350, 350, 352, 352, 354, 354, 509, 509, 511, 511, 514, 514, 515, 515, 521, 521, 522, 522, 763, 763, 764, 764, 996, 996, 1010, 1010, 1026, 1026, 1045, 1045, 1086, 1086, 1149, 1149], "q = (0, 1/2, 0)": [23, 23, 26, 26, 30, 30, 37, 37, 39, 39, 44, 44, 51, 51, 53, 53, 66, 66, 74, 74, 75, 75, 78, 78, 85, 85, 86, 86, 92, 92, 101, 101, 101, 101, 109, 109, 347, 347, 349, 349, 350, 350, 363, 363, 510, 510, 512, 512, 514, 514, 515, 515, 519, 519, 520, 520, 763, 763, 763, 763, 1009, 1009, 1024, 1024, 1036, 1036, 1057, 1057, 1077, 1077, 1104, 1104], "q = (0, 1/2, 1/2)": [24, 24, 28, 28, 30, 30, 41, 41, 41, 41, 43, 43, 56, 56, 58, 58, 62, 62, 71, 71, 80, 80, 84, 84, 85, 85, 87, 87, 91, 91, 100, 100, 104, 104, 112, 112, 345, 345, 346, 346, 349, 349, 361, 361, 510, 510, 511, 511, 514, 514, 516, 516, 519, 519, 521, 521, 763, 763, 763, 763, 1007, 1007, 1012, 1012, 1035, 1035, 1076, 1076, 1077, 1077, 1111, 1111], "q = (1/2, 0, 1/2)": [25, 25, 26, 26, 32, 32, 35, 35, 40, 40, 49, 49, 51, 51, 60, 60, 64, 64, 69, 69, 82, 82, 82, 82, 88, 88, 88, 88, 90, 90, 98, 98, 102, 102, 118, 118, 347, 347, 348, 348, 349, 349, 352, 352, 510, 510, 511, 511, 514, 514, 514, 514, 521, 521, 525, 525, 763, 763, 764, 764, 1002, 1002, 1005, 1005, 1041, 1041, 1051, 1051, 1091, 1091, 1125, 1125], "q = (1/2, 1/2, 0)": [29, 29, 29, 29, 30, 30, 30, 30, 46, 46, 46, 46, 50, 50, 50, 50, 68, 68, 68, 68, 77, 77, 77, 77, 86, 86, 86, 86, 98, 98, 98, 98, 102, 102, 102, 102, 347, 347, 347, 347, 357, 357, 357, 357, 511, 511, 511, 511, 515, 515, 515, 515, 519, 519, 519, 519, 763, 763, 763, 763, 1024, 1024, 1024, 1024, 1034, 1034, 1034, 1034, 1094, 1094, 1094, 1094], "q = (1/2, 1/2, 1/2)": [29, 29, 29, 29, 34, 34, 34, 34, 47, 47, 47, 47, 55, 55, 55, 55, 65, 65, 65, 65, 82, 82, 82, 82, 88, 88, 88, 88, 96, 96, 96, 96, 105, 105, 105, 105, 346, 346, 346, 346, 355, 355, 355, 355, 510, 510, 510, 510, 515, 515, 515, 515, 520, 520, 520, 520, 763, 763, 763, 763, 1009, 1009, 1009, 1009, 1055, 1055, 1055, 1055, 1093, 1093, 1093, 1093]}, "dispersion_cm-1": {"(ζ, 0, 0)": {"ζ = 0": [0, 0, 0, 27, 28, 29, 31, 34, 38, 43, 46, 46, 48, 48, 49, 57, 66, 68, 68, 70, 76, 79, 83, 83, 85, 86, 88, 89, 89, 91, 93, 93, 97, 109, 124, 136, 347, 347, 348, 349, 349, 352, 354, 359, 509, 509, 509, 513, 513, 514, 515, 515, 518, 522, 522, 524, 763, 763, 764, 764, 995, 997, 1006, 1014, 1025, 1031, 1031, 1057, 1076, 1096, 1145, 1152], "ζ = 1/4*": [11, 12, 22, 27, 27, 28, 33, 33, 39, 43, 47, 47, 47, 48, 53, 55, 62, 65, 68, 68, 76, 82, 82, 84, 84, 86, 88, 88, 90, 93, 94, 94, 96, 106, 126, 135, 347, 348, 348, 350, 350, 351, 353, 357, 509, 509, 510, 513, 513, 514, 515, 515, 519, 522, 522, 524, 763, 763, 764, 764, 996, 997, 1007, 1013, 1025, 1028, 1036, 1053, 1079, 1093, 1146, 1151], "ζ = 1/2": [20, 20, 21, 21, 31, 31, 38, 38, 40, 40, 46, 46, 48, 48, 54, 54, 60, 60, 68, 68, 79, 79, 83, 83, 86, 86, 87, 87, 92, 92, 95, 95, 100, 100, 131, 131, 347, 347, 350, 350, 352, 352, 354, 354, 509, 509, 511, 511, 514, 514, 515, 515, 521, 521, 522, 522, 763, 763, 764, 764, 996, 996, 1010, 1010, 1026, 1026, 1045, 1045, 1086, 1086, 1149, 1149]}, "(0, ζ, 0)": {"ζ = 0": [0, 0, 0, 27, 28, 29, 31, 34, 38, 41, 46, 48, 48, 49, 57, 63, 66, 68, 68, 70, 74, 76, 79, 83, 85, 88, 89, 89, 91, 92, 93, 93, 96, 109, 124, 124, 347, 347, 348, 349, 349, 352, 354, 359, 509, 509, 512, 513, 513, 514, 515, 515, 518, 519, 522, 524, 763, 763, 764, 764, 997, 1006, 1014, 1025, 1030, 1031, 1057, 1075, 1076, 1083, 1096, 1145], "ζ = 1/4*": [13, 19, 26, 27, 30, 33, 34, 35, 36, 39, 46, 46, 50, 51, 54, 59, 64, 66, 69, 70, 74, 74, 79, 82, 86, 86, 89, 90, 90, 93, 95, 97, 99, 104, 112, 120, 346, 347, 348, 350, 352, 355, 356, 357, 510, 510, 512, 513, 514, 514, 515, 515, 519, 519, 521, 522, 763, 763, 763, 764, 1003, 1013, 1015, 1027, 1030, 1037, 1049, 1069, 1075, 1084, 1096, 1128], "ζ = 1/2": [23, 23, 26, 26, 30, 30, 37, 37, 39, 39, 44, 44, 51, 51, 53, 53, 66, 66, 74, 74, 75, 75, 78, 78, 85, 85, 86, 86, 92, 92, 101, 101, 101, 101, 109, 109, 347, 347, 349, 349, 350, 350, 363, 363, 510, 510, 512, 512, 514, 514, 515, 515, 519, 519, 520, 520, 763, 763, 763, 763, 1009, 1009, 1024, 1024, 1036, 1036, 1057, 1057, 1077, 1077, 1104, 1104]}, "(0, 0, ζ)": {"ζ = 0": [0, 0, 0, 27, 28, 29, 31, 34, 38, 41, 46, 46, 48, 48, 53, 63, 66, 68, 68, 70, 74, 76, 83, 85, 86, 88, 89, 89, 91, 92, 93, 93, 97, 109, 115, 131, 347, 347, 348, 349, 349, 352, 354, 359, 509, 509, 511, 513, 513, 514, 515, 515, 518, 519, 522, 524, 763, 763, 764, 764, 995, 997, 1006, 1014, 1030, 1031, 1057, 1075, 1076, 1096, 1104, 1146], "ζ = 1/4*": [8, 12, 23, 23, 30, 30, 34, 34, 35, 45, 47, 48, 49, 52, 57, 64, 66, 68, 69, 70, 76, 81, 82, 84, 85, 87, 89, 89, 91, 92, 93, 96, 98, 110, 111, 127, 346, 347, 347, 348, 349, 352, 354, 357, 510, 510, 511, 511, 514, 514, 514, 515, 519, 519, 523, 524, 763, 763, 764, 764, 997, 1000, 1005, 1012, 1033, 1033, 1066, 1075, 1076, 1099, 1100, 1135], "ζ = 1/2": [16, 16, 23, 23, 32, 32, 36, 36, 41, 41, 49, 49, 52, 52, 64, 64, 68, 68, 69, 69, 80, 80, 82, 82, 88, 88, 90, 90, 92, 92, 97, 97, 98, 98, 118, 118, 345, 345, 348, 348, 352, 352, 354, 354, 510, 510, 511, 511, 514, 514, 514, 514, 520, 520, 524, 524, 763, 763, 764, 764, 1000, 1000, 1006, 1006, 1035, 1035, 1073, 1073, 1087, 1087, 1114, 1114]}}, "density_of_states": {"bin_width_cm-1": 100, "percent_of_modes": [45, 5, 0, 11, 0, 17, 0, 6, 0, 0, 14, 2]}, "mean_frequency_cm-1": 376, "mean_frequency_by_element_cm-1": {"Tl": 44, "B": 894, "F": 329}, "debye_temperature_of_the_mean_frequency_K": 720, "widest_gap_cm-1": 238, "branch_groups": [{"branches": 36, "range_cm-1": [0, 136], "kinetic_energy_percent": {"F": 63, "Tl": 33}}, {"branches": 8, "range_cm-1": [345, 363], "kinetic_energy_percent": {"F": 100}}, {"branches": 12, "range_cm-1": [509, 525], "kinetic_energy_percent": {"F": 93}}, {"branches": 4, "range_cm-1": [763, 764], "kinetic_energy_percent": {"F": 100}}, {"branches": 12, "range_cm-1": [995, 1152], "kinetic_energy_percent": {"B": 80, "F": 20}}], "zero_point_energy_meV_per_atom": 69.8, "vibrational_free_energy_meV_per_atom": {"50 K": 68, "100 K": 62, "200 K": 41, "298 K": 12, "600 K": -110, "1000 K": -326}, "vibrational_entropy_J_per_K_mol_atoms": {"50 K": 7.8, "100 K": 15.2, "200 K": 24.7, "298 K": 31.5, "600 K": 45.7, "1000 K": 57.6}, "isochoric_heat_capacity_J_per_K_mol_atoms": {"50 K": 9.2, "100 K": 12.1, "200 K": 15.6, "298 K": 18.3, "600 K": 22.3, "1000 K": 23.8}, "isochoric_specific_heat_at_298_K_J_per_g_K": 0.376, "mean_on_site_force_constant_N_per_m": {"Tl": 30, "B": 581, "F": 210}, "rms_displacement_along_one_axis_at_298_K_Å": {"Tl": 0.187, "B": 0.181, "F": 0.239}, "rms_displacement_along_one_axis_at_0_K_Å": {"Tl": 0.048, "B": 0.067, "F": 0.086}, "rms_displacement_by_axis_at_298_K_Å": {"Tl": {"a": 0.17, "b": 0.205, "c": 0.185}, "B": {"a": 0.179, "b": 0.186, "c": 0.176}, "F": {"a": 0.242, "b": 0.235, "c": 0.239}}}, "structure": {"cell": {"a": 9.136, "b": 5.56, "c": 7.265}, "sites": [["Tl", "4c", 0.1839, 0.25, 0.1653], ["B", "4c", 0.0655, 0.25, 0.6914], ["F", "4c", 0.1807, 0.25, 0.5641], ["F", "4c", 0.4305, 0.25, 0.8968], ["F", "8d", 0.0778, 0.0444, 0.8044]], "relaxed_in": "r²SCAN", "starting_structure": "a measured one from the Crystallography Open Database"}, "ground_state": {"method": "r²SCAN", "program": "dft", "energy_above_hull_meV_per_atom": 0, "magnetic_order": "none"}, "notes_on_the_results": {"notes": ["The zone's boundary is listed only where a wave doubles the cell. The softest mode there has 67% of its kinetic energy on Tl and 29% on F, and moves the atoms mostly along b. F moves furthest."]}, "run_times": {"this_property": ["r²SCAN single point, 23 runs (24 atoms, 32 k-points): 17 to 27 s each on 4 vCPUs (AMD EPYC), summing to 9.0 min.", "r²SCAN single point, 71 runs (48 atoms, 16 k-points): 13 to 20 s each on 16 vCPUs (AMD EPYC), summing to 19 min.", "r²SCAN DFPT permittivity and Born charges with their ground state (24 atoms, 24 k-points, further k-points of its own for the field's response): 14 s on 16 vCPUs (AMD EPYC).", "phonopy, phonon spectrum and thermal properties from given force constants (24 atoms): 5 s on 4 vCPUs (AMD EPYC).", "phonopy, phonon density of states from given force constants (24 atoms): 3 s on 4 vCPUs (AMD EPYC).", "phonopy, phonon dispersion from given force constants (24 atoms): 2 s on 4 vCPUs (AMD EPYC).", "Together these used 5.8 vCPU-hours."]}}